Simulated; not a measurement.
{"formula": "CaMg(CO3)2", "space_group": "R-3", "property": "point defect", "of": {"defect": "Li on Mg's site"}, "method": {"name": "r²SCAN supercell at one k-point, searched from several starting structures in PBEsol, relaxed in VASP, given its energies by single points in our DFT code, corrected for its size, and set against HSE06's band edges", "program": "VASP 6.6.1 for the supercells' structures, with our DFT code for their energies, our DFT code for the band edges and the permittivity, and pydefect 0.10.1 for the correction", "known_error": "Twenty-four acceptors' levels were 0.26 eV from measured ones on average, and mostly too deep, and localised holes were up to 0.8 eV too deep; formation energies were 0.5 eV off for Schottky and Frenkel pairs, nearly all in halides, and a like calculation of neutral oxygen vacancies was 0.8 eV off. All those tests but the oxygen vacancies' had VASP's energies for the supercells, and not our DFT code's. The cells weren't relaxed again in our DFT code, which would usually change the energies only slightly. A capture's relaxation and emission peak are more sensitive to that."}, "notes": ["Charges from +3 to −1 were calculated, in a supercell of 80 atoms whose images lie 9.6 Å apart. There, at one mean-value k-point, away from Γ, VASP relaxed 13 defect structures with PBEsol, and then, with r²SCAN, the best at each charge that the defect held. A relaxation stops, often at its first step in the second functional, once it is predicted to gain under 4 meV more in the first or 8 meV in the second, and that gain is counted. One that runs out of steps may have up to 50 meV left. The size correction (after Kumagai and Oba) uses a static permittivity of 6.4 to 8.0 by axis.", "The remaining notes are on the crystal's structure and ground state.", "The gap in r²SCAN is typically 20 to 30% too narrow, by our tests."], "caution": "Some of these results are doubtful; see the notes after them.", "structure": {"cell": {"a": 4.81, "c": 15.937}, "sites": [["Ca", "3a", 0, 0, 0], ["Mg", "3b", 0, 0, 0.5], ["C", "6c", 0, 0, 0.2427], ["O", "18f", 0.0342, 0.2826, 0.2437]], "relaxed_in": "r²SCAN", "starting_structure": "a measured one from the Crystallography Open Database"}, "values": {"host_band_gap_eV": 7.21, "stable_charges": [0, -1], "further_charges_may_be_stable": true, "transition_levels": [{"charges": "0/-1", "above_valence_band_eV": 1.9, "below_conduction_band_eV": 5.31, "kind": "hole localised at the defect"}], "formation_energy_with_fermi_level_at_valence_band_top_eV": {"0": 1.13, "-1": 3.03}, "formation_energy_with_fermi_level_in_mid_gap_eV": -0.58, "growth_for_these_energies": {"favours_the_defect": "most", "chemical_potentials_from_elements_at_0_K_eV": {"Li": -3.47, "Mg": -5.92}, "in_equilibrium_with": ["O₂ gas at 1000 K and 1 bar", "solid CaCO₃ from the Materials Project", "solid CO₂ from the Materials Project", "solid Li₂CO₃ from the Materials Project"]}, "unpaired_electrons": {"0": 1, "-1": 0}, "capture_of_a_carrier": {"charge_before": 0, "captures": "electron", "zero_phonon_line_eV": 5.31, "relaxation_energy_eV": 1.36, "mean_phonon_energy_meV": 93, "huang_rhys_factor": 14.7, "classical_barrier_to_nonradiative_capture_eV": 2.86, "emission_peak_if_radiative_eV": 3.95, "emission_width_at_300_K_eV": 0.86}}, "ground_state": {"method": "r²SCAN", "program": "our DFT code", "energy_above_hull_meV_per_atom": 0, "magnetic_order": "none"}, "notes_on_the_results": {"notes": ["Aligned by the mean electrostatic potential, HSE06's valence-band top lies 0.92 eV below r²SCAN's, and its conduction-band bottom 0.47 eV above r²SCAN's, whose gap is 5.83 eV with the supercell's settings. Unless it is said below, a deep level stays put while those edges move, so its depth changes by that edge's shift.", "The formation energies and levels are from single points in our DFT code with r²SCAN, at the same k-point, on the structures that VASP relaxed: the perfect cell's and the defect's at charges of +2, +1, 0 and −1, and also as the trapped hole distorts it. The elements' energies are our DFT code's too, as the chemical potentials are. The structures, the spins, the orbitals that decide which states count and the relaxation that follows a capture are VASP's. So are r²SCAN's own gap and band edges above, and the energy by which the perfect crystal traps a carrier, which therefore compares only roughly with the energies here.", "At the level (0/−1) the hole is localised on a pair of O that were 2.24 Å apart. Its energy is taken from the orbital that it empties, in the distorted cell with that orbital filled, since r²SCAN would spread it out, and moves with the valence-band top from r²SCAN to HSE06. It isn't known whether the defect can turn positive, since no starting structure put a second hole into the first one's distortion.", "At a charge of −1, it has 6 O at 2.14 Å, where Mg had 6 O at 2.08 Å. At a charge of 0 the defect has the localised hole. It is shared by two O, which close from 2.24 to 2.11 Å and hold 55% and 31% of its orbital.", "At a charge of 0 the defect can capture an electron from the conduction-band bottom, which frees 5.31 eV. The atoms then move, by 2.6 amu^½ Å in mass-weighted distance, and give 1.36 eV to phonons, so the emission peaks at 3.95 eV. Of that relaxation, 0.47 eV is the correction for the cell's size, mostly for the ions' polarisation beyond it. The motion and its forces are only those within the cell. By the forces that set off that motion, the phonons' mean energy is 93 meV, and so the Huang–Rhys factor is 15. That makes the band 0.84 eV wide at half its height in the cold, and 0.86 eV at 300 K. The two states' parabolas cross 2.9 eV up, which is the classical barrier to capture without light. Any error in HSE06's gap passes into these energies. Stiff modes rule the phonons' mean energy, so the Huang–Rhys factor is a lower bound. The electron is taken from its band's edge, though by this method it first traps itself in this crystal, by 1.54 eV, which would lower the zero-phonon line by as much. In our tests in GaN, this method's emission peaks were 0.15 to 0.9 eV too low.", "These further numbers aren't settled. A state at a charge of +2 isn't counted, since this method can't put a further, loosely held hole on the same footing as the trapped first one. If it is counted, then by r²SCAN's own states, at +2, +1, 0 and −1, without the trapped one, (+2/0) lies 0.25 eV above the valence-band top. A carrier in a wide orbital is counted from its band edge there, and moves with it from r²SCAN to HSE06. The energy of so spread a hole depends on the cell. At its one k-point, the perfect crystal's highest filled level lies 0.02 eV below the valence-band top.", "By this method a hole also traps itself in the perfect crystal, by 1.05 eV, so no more than the rest of its depth binds it to the defect.", "O₂ is taken as no richer than at 1000 K and 1 bar, and all else is at 0 K. With the Fermi level less than 4.18 eV below the conduction-band bottom its energy is below zero, so it would form until it had pushed the Fermi level back.", "Only the nearest neighbours are listed, so longer bonds may be left out. HSE06 often makes so wide a gap too narrow, by a few tenths of an eV or, in the widest, by over 2 eV, so levels may lie further from one edge or both than is given, and one just inside the true gap may be missed. The edges' error also passes into the formation energies of charged states, and of those with a shallow or localised carrier."]}, "run_times": {"this_property": ["Our DFT code, r²SCAN single point, 7 runs: from 5 s (10 atoms, 98 k-points) to 46 s (80 atoms, 1 k-point, spin-polarised, charged cell) on 4 vCPUs, summing to 3.2 min.", "Our DFT code, HSE06 single point with band energies (10 atoms, 4×4×4 k-mesh, bands at 3 k-points): 19 s on 16 vCPUs (AMD EPYC).", "Our DFT code, r²SCAN single point with band energies, 2 runs (10 atoms, 196 k-points): 6 s (bands at 4 k-points) and 8 s (bands at 18 k-points) on 4 vCPUs.", "Our DFT code, r²SCAN DFPT Γ-point phonons, permittivity and Born charges with their ground state (10 atoms, 98 k-points, further k-points of its own for the field's response): 12 s on 16 vCPUs (AMD EPYC).", "pydefect, finite-size charge corrections, 20 runs: 2 to 4 s each on 4 vCPUs, summing to 58 s.", "Its runs, timed or not, include those on the perfect crystal, and any on an element, but not those behind its hull of competing phases."]}}